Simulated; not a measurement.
{"conductor": "Al (fcc)", "boundary": "Σ99 (771)[1-10] symmetric tilt boundary", "disorientation_deg": 11.5, "series": ["The resistance of grain boundaries in Al (fcc): symmetric tilt about [1-10]", "The resistance of the Σ99 (771)[1-10] symmetric tilt boundary in cubic conductors"], "method": "Landauer transmission at zero bias between two semi-infinite perfect crystals, from plane-wave PAW DFT in our DFT code, in r²SCAN, PBEsol and LAK (the meta-GGA of Lebeda, Aschebrock and Kümmel), all on one structure. The junction's potential comes from a slab of 139 atoms, with about 15 Å or more of each crystal, k-points that span 38 Å or more, a Gaussian smearing of 0.1 eV and no search for lower electronic states. Each crystal's potential comes from a bulk run of its own. The plane waves fade out smoothly around 300 eV in r²SCAN, 300 eV in PBEsol and 570 eV in LAK. The conductance per area, G, is averaged over the electrons' energies at 300 K, with the atoms at rest, and is summed over 884 inequivalent k-points in r²SCAN, which the program refined. With G₁ and G₂ the perfect crystals' ballistic conductances, the specific resistance is 1/G − (1/G₁ + 1/G₂)/2, a formula that takes the arriving electrons' directions to be randomised. 1 fΩ m² is 10⁻¹⁵ Ω m². In r²SCAN, PBEsol and LAK we left out the program's second self-consistent run, at 300 K and on refined k-points.", "structure_found_by": "The clean boundary is flat, ordered and at 0 K. 1,218 trials on interatomic potentials, ranked by the learned potential PET-MAD, proposed its forms. r²SCAN relaxed the best in a periodic bicrystal, whose boundaries are about 14 Å apart, and this is the lowest that ended soundly, or the simplest that ties with it. It was then set between two perfect crystals at r²SCAN's lattice, which were held at the offset of that bicrystal's grains, and r²SCAN relaxed the 26 Å between them again, in a slab with about 7 Å or more of each.", "tests": "On 15 ordered grain boundaries in 11 conductors, 25 Å of each crystal in the slab changed the resistance by at most 0.5%. Relaxing a region about 10 Å thicker around each of those boundaries changed its resistance by at most 2%. As a second code, SIESTA with TBtrans repeated 200 of our smaller ordered boundaries in PBEsol, on the same structures and by the same formula. Of those, 95 had a guest, and 183 were drawn at random. It gave no result on 2 more. Our DFT code's whole resistance differed from SIESTA's by a median 1.3%, and by at most 20%.", "lab_check": "This method missed its lab check. As a share of what measured polycrystals show for each boundary crossed, which is itself uncertain by up to twofold, the median resistance of clean coincidence boundaries was about 90% in Al, 20% in Cu and 20% in Ni. Against less certain measurements it was about 50% in Au and 80% in Mo. Aluminium's coherent twin resisted 9 times as much as in its one measurement, in each of two programs. Earlier studies by this method missed too, as real boundaries in bulk metals resisted more than the calculated ones.", "results": {"r²SCAN": {"specific_resistance_fOhm_m2": 0.258, "conductance_per_fOhm_m2": 1.011, "perfect_crystal's_ballistic_conductance_per_fOhm_m2": 1.37, "percent_of_channels_reflected": 26.1, "program's_estimate_of_the_k_sum's_error_in_the_conductance_percent": 0.5}, "PBEsol": {"specific_resistance_fOhm_m2": 0.232, "conductance_per_fOhm_m2": 1.086, "perfect_crystal's_ballistic_conductance_per_fOhm_m2": 1.45, "percent_of_channels_reflected": 25.2, "program's_estimate_of_the_k_sum's_error_in_the_conductance_percent": 0.6}, "LAK": {"specific_resistance_fOhm_m2": 0.262, "conductance_per_fOhm_m2": 0.9916, "perfect_crystal's_ballistic_conductance_per_fOhm_m2": 1.34, "percent_of_channels_reflected": 26.0, "program's_estimate_of_the_k_sum's_error_in_the_conductance_percent": 0.5}}, "range_across_methods_as_percent_of_their_mean": 12.0, "resistivity_that_one_such_boundary_across_a_line_every_10_nm_would_add_uOhm_cm": {"r²SCAN": 2.58, "PBEsol": 2.32, "LAK": 2.62}, "copper_calculated_likewise": {"boundary": "Σ99 (771)[1-10] symmetric tilt boundary", "specific_resistance_fOhm_m2": {"r²SCAN": 0.082, "PBEsol": 0.081, "LAK": 0.0829}, "this_boundary's_over_that": {"r²SCAN": 3.1, "PBEsol": 2.9, "LAK": 3.2}}, "the_boundary": {"about": "In r²SCAN, for the clean boundary in the periodic bicrystal. A bond joins atoms within 3.41 Å. An atom is disturbed if its neighbours lie, as a root mean square, over a tenth of the shortest bond from their places in either grain.", "lattice_constants_A": [3.995, 3.995, 3.995], "energy_J_m2": 0.451, "excess_volume_A3_per_A2": 0.27, "repeat's_area_A2": 39.7, "the_boundary's_plane_is": "a mirror", "disturbed_atoms_per_nm2": 12.6, "net_bonds_missing_per_nm2": 7.6, "shortest_distances_A": {"bicrystal": {"Al–Al": 2.59}, "bulk": {"Al–Al": 2.82}}}, "its_electrons": {"method": "r²SCAN", "percent_reflected_at_0.15_eV_below_the_Fermi_level_at_it_and_0.15_eV_above": [23, 26, 27]}, "structure": {"repeat_in_the_plane_A": [[2.8246, 0.0, 0.0], [1.4123, 14.0524, 0.0]], "lower_crystal": {"fills_the_heights_below_A": 1.139, "vectors_A": [[-2.8246, 0.0, 0.0], [-1.4123, -14.0524, 0.0], [0.0, -3.9744, 0.4015]], "atoms_A": [["Al", 1.412, 1.987, 6.961]]}, "atoms_between_A": [["Al", 1.412, 1.43, 1.348], ["Al", 2.825, 11.506, 1.747], ["Al", 2.825, 7.519, 2.148], ["Al", 2.825, 3.549, 2.563], ["Al", 1.412, 13.641, 2.95], ["Al", 1.412, 9.653, 3.341], ["Al", 1.412, 5.667, 3.759], ["Al", 1.412, 1.711, 4.165], ["Al", 2.825, 11.796, 4.542], ["Al", 2.825, 7.79, 4.936], ["Al", 2.825, 3.826, 5.381], ["Al", 1.412, 13.933, 5.764], ["Al", 1.412, 9.935, 6.121], ["Al", 1.412, 5.935, 6.579], ["Al", 1.412, 2.005, 6.994], ["Al", 2.825, 12.096, 7.337], ["Al", 2.825, 8.06, 7.708], ["Al", 2.825, 4.105, 8.238], ["Al", 2.825, 0.19, 8.592], ["Al", 1.412, 10.234, 8.88], ["Al", 1.412, 6.182, 9.436], ["Al", 1.412, 2.287, 9.864], ["Al", 2.825, 12.416, 10.13], ["Al", 2.825, 8.33, 10.414], ["Al", 2.825, 4.346, 11.135], ["Al", 2.825, 0.509, 11.473], ["Al", 1.412, 10.521, 11.598], ["Al", 1.412, 6.381, 12.349], ["Al", 1.412, 2.624, 12.866], ["Al", 2.825, 12.639, 12.92], ["Al", 2.825, 8.613, 13.033], ["Al", 1.412, 10.673, 14.323], ["Al", 2.825, 0.629, 14.323], ["Al", 2.825, 4.75, 14.323], ["Al", 2.825, 8.613, 15.613], ["Al", 2.825, 12.639, 15.726], ["Al", 1.412, 2.624, 15.78], ["Al", 1.412, 6.381, 16.297], ["Al", 1.412, 10.521, 17.048], ["Al", 2.825, 0.509, 17.173], ["Al", 2.825, 4.346, 17.511], ["Al", 2.825, 8.33, 18.232], ["Al", 2.825, 12.416, 18.516], ["Al", 1.412, 2.287, 18.781], ["Al", 1.412, 6.182, 19.21], ["Al", 1.412, 10.234, 19.766], ["Al", 2.825, 0.19, 20.054], ["Al", 2.825, 4.105, 20.408], ["Al", 2.825, 8.06, 20.938], ["Al", 2.825, 12.096, 21.309], ["Al", 1.412, 2.005, 21.652], ["Al", 1.412, 5.935, 22.067], ["Al", 1.412, 9.935, 22.525], ["Al", 1.412, 13.933, 22.881], ["Al", 2.825, 3.826, 23.264], ["Al", 2.825, 7.79, 23.709], ["Al", 2.825, 11.796, 24.104], ["Al", 1.412, 1.711, 24.481], ["Al", 1.412, 5.667, 24.886], ["Al", 1.412, 9.653, 25.305], ["Al", 1.412, 13.641, 25.696], ["Al", 2.825, 3.549, 26.083], ["Al", 2.825, 7.519, 26.497], ["Al", 2.825, 11.506, 26.898], ["Al", 1.412, 1.43, 27.298]], "upper_crystal": {"fills_the_heights_above_A": 27.506, "vectors_A": [[2.8246, 0.0, 0.0], [1.4123, 14.0524, 0.0], [0.0, 3.9744, 0.4015]], "atoms_A": [["Al", 2.825, 12.065, 21.284]]}}, "run_times": ["r²SCAN relaxation between two leads, in our DFT code (99 atoms): 22 s on 32 vCPUs (AMD EPYC).", "r²SCAN transmission in our DFT code (139 atoms): 1,348 s on 32 vCPUs (Intel Xeon).", "PBEsol transmission in our DFT code (139 atoms): 628 s on 32 vCPUs (Intel Xeon).", "LAK transmission in our DFT code (139 atoms): 1,596 s on 32 vCPUs (AMD EPYC 9755)."]}